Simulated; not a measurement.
{"formula": "Fr2KGaCl6", "space_group": "Fm-3m", "property": "relaxed structure and formation energy", "method": {"name": "r²SCAN+rVV10", "program": "dft", "known_error": "On compounds with a large volume per atom in our tests, it missed measured formation enthalpies by 0.06 eV per atom and volumes by 1.7% on average."}, "notes": ["A learned potential took the relaxation's first steps, and DFT finished it. No distortion of lower symmetry was looked for, except any that an order of spins or orbitals brings, so the crystal may be unstable against one.", "The values with spin–orbit coupling rest on a further run, with no atom moved. All the others leave it out.", "The hull is built from a list of measured and predicted phases of these elements, in the same method. Most of those were relaxed by a learned potential and then loosely by DFT, which in a few left the potential's cell as it was.", "Our list of phases has no other structure of this formula, so none was compared.", "Nearly all the compounds of Fr from which the hull is built are copies of like elements' compounds, so a missing competing phase is likelier than usual.", "Francium has no stable isotope, so this crystal is radioactive.", "The gap of a halide in r²SCAN+rVV10 is typically 25 to 35% too narrow, by our tests."], "values": {"formation_energy_eV_per_atom": -1.997, "energy_above_hull_meV_per_atom": 10, "band_gap_eV": 4.01, "gap_is_direct": true, "least_direct_gap_eV": 4.01, "density_g_per_cm3": 4.21, "volume_Å3_per_atom": 30.26, "magnetic_order": "none", "formation_energy_with_spin_orbit_eV_per_atom": -1.996, "band_gap_with_spin_orbit_eV": 3.98, "least_direct_gap_with_spin_orbit_eV": 3.98, "dimensions_of_bonding": 3, "is_polar": false, "nearest_neighbours_Å": {"Ga–Cl": 2.37, "K–Cl": 2.96, "Fr–Cl": 3.78}, "neighbours": {"Fr": "12 Cl at 3.78 Å [FrCl₁₂ cuboctahedron]", "K": "6 Cl at 2.96 Å [KCl₆ octahedron]", "Ga": "6 Cl at 2.37 Å [GaCl₆ octahedron]", "Cl": "1 Ga at 2.37 Å, 1 K at 2.96 Å and 4 Fr at 3.78 Å"}, "lowest_mixture_of_other_formulas": [{"formula": "FrGaCl4", "space_group": "Pnma", "share_of_atoms": 0.6, "formation_energy_eV_per_atom": -1.826, "structure_is_by_analogy": true}, {"formula": "FrCl", "space_group": "Pm-3m", "share_of_atoms": 0.2, "formation_energy_eV_per_atom": -2.266, "structure_is_by_analogy": true}, {"formula": "KCl", "space_group": "Fm-3m", "share_of_atoms": 0.2, "formation_energy_eV_per_atom": -2.288, "structure_is_from": "the Materials Project"}], "energy_above_that_mixture_meV_per_atom": 10}, "structure": {"cell": {"a": 10.657}, "sites": [["Fr", "8c", 0.25, 0.25, 0.25], ["K", "4a", 0, 0, 0], ["Ga", "4b", 0.5, 0.5, 0.5], ["Cl", "24e", 0.2774, 0, 0]], "relaxed_in": "r²SCAN+rVV10", "before_relaxation": {"source": "a guess, made by putting other elements into another crystal's structure, with its cell estimated from like compounds, by learned potentials and a fit to DFT's volumes", "space_group": "Fm-3m", "cell": {"a": 10.827}, "sites": [["Fr", "8c", 0.25, 0.25, 0.25], ["K", "4a", 0, 0, 0], ["Ga", "4b", 0.5, 0.5, 0.5], ["Cl", "24e", 0.2784, 0, 0]]}}, "notes_on_the_results": {"notes": ["The formation energy is relative to bcc Fr (a calculated form, as the solid has never been made), bcc K, α-Ga and Cl₂ molecules.", "The relaxed crystal is itself among the listed phases, one built by analogy with a form of Cs₂KGaCl₆.", "No moments survive from a start with parallel spins.", "The band gap is direct, at Γ."]}, "run_times": {"relaxation_and_ground_state": ["The learned potential PET-MAD, first guess at the structure, which DFT may not use (10 atoms): 12 s on 4 vCPUs (AMD EPYC).", "r²SCAN+rVV10 single point, 3 runs (10 atoms): from 17 s (3×3×3 k-mesh) to 32 s (3×3×3 k-mesh, spin-polarised) on 4 vCPUs (Intel Xeon), summing to 69 s.", "r²SCAN+rVV10 relaxation (10 atoms, 3×3×3 k-mesh, 4 steps): 52 s on 4 vCPUs (Intel Xeon).", "r²SCAN+rVV10 single point with band energies, 2 runs (10 atoms, 3×3×3 k-mesh): 18 s (bands at 2 k-points) and 23 s (bands at 20 k-points) on 4 vCPUs (Intel Xeon).", "r²SCAN+rVV10+SOC single point with band energies (10 atoms, 3×3×3 k-mesh, bands at 6 k-points): 15 s on 16 vCPUs (AMD EPYC).", "Together these used 16 vCPU-minutes."]}}